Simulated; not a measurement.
{"formula": "LaMgPtAu", "space_group": "R3m", "property": "orbital make-up of the electronic states", "method": {"name": "r²SCAN, with Löwdin's projections of the states", "program": "our DFT code", "known_error": "In our tests on 61 crystals, our DFT code and VASP agreed within 0.05 eV on a centre and 1 point on a share nine times in ten, but another choice of orbitals often changes a share by 10 to 60% of itself, and typically moves a centre by 0.1 eV, or by 0.3 for an early metal's d and 0.7 for a metal's p."}, "notes": ["Our DFT code projects the states on free atoms' orbitals, made orthogonal by Löwdin's method, and our own script averages over energy, so counts and shares are approximate.", "A shell's centre is the mean energy of the middle 80% of its filled states, over all its element's atoms, and its marks are the means around their 10% and 90% points. Its count includes its share of the bonds, so a formally empty shell has one too.", "Energies are from the Fermi level, and states are counted down to −12 eV, or −17 for La 5d. A shell may have gaps between its marks, so its centre is a mean and needn't be a level. Weight in a distant band can pull a mark far out, and the centre too.", "Densities of states are of both spins, and are converged to about 5%, except beside narrow peaks and in dips. Those at the Fermi level are averaged over about 0.1 eV, so beside a steep edge they take in its tail.", "The d shell of La is wide enough to take in part of the neighbours' states, so its weight in the filled states and at the Fermi level can be too high.", "The f shell of La is empty in the free atom, so its count is mixed in from other states, and its weight in the filled states and at the Fermi level depends much on the projection.", "These states are calculated without spin–orbit coupling, which would split Au 5d and Pt 5d."], "caution": "Some of these results are doubtful; see the notes after them.", "structure": {"cell": {"a": 4.592, "c": 14.727}, "sites": [["La", "3a", 0, 0, 0], ["Mg", "3a", 0, 0, 0.491], ["Pt", "3a", 0, 0, 0.7854], ["Au", "3a", 0, 0, 0.2134]], "relaxed_in": "r²SCAN", "starting_structure": "a calculated one from the Alexandria database"}, "values": {"filled_shells": {"La 5d": {"electrons_per_atom": 2.3, "centre_eV": -2.71, "lower_mark_eV": -5.7, "upper_mark_eV": -0.3}, "La 4f": {"electrons_per_atom": 0.2, "centre_eV": -2.4, "lower_mark_eV": -5.3, "upper_mark_eV": -0.3}, "Pt 5d": {"electrons_per_atom": 9.2, "centre_eV": -3.12, "lower_mark_eV": -4.8, "upper_mark_eV": -2.3}, "Au 5d": {"electrons_per_atom": 9.6, "centre_eV": -5.17, "lower_mark_eV": -5.7, "upper_mark_eV": -3.5}}, "states_at_the_fermi_level_per_eV_per_atom": 0.42, "mean_states_per_eV_per_atom_in_ranges_from_the_fermi_level": {"−1.5 to 0 eV": 0.34, "−0.3 to 0 eV": 0.4, "0 to 0.3 eV": 0.56, "0 to 1.5 eV": 0.64}, "shares_at_the_fermi_level_percent": {"La 5d": 41, "Pt 5d": 7, "La 4f": 5, "Au 5d": 2, "the rest": 45}, "states_at_the_fermi_level_per_eV_per_atom_of_its_element": {"La 5d": 0.69, "La 4f": 0.091, "Pt 5d": 0.11, "Au 5d": 0.039}}, "ground_state": {"method": "r²SCAN", "program": "our DFT code", "energy_above_hull_meV_per_atom": 15, "magnetic_order": "none"}, "notes_on_the_results": {"notes": ["Within 1.5 eV of the Fermi level the density of states, per eV and atom and averaged over about 0.1 eV, is highest (0.78) at +0.85 eV. Within 1.5 eV of the Fermi level it is lowest (0.19) at the lower end of that range.", "The rest of the states lies in shells that aren't named, such as most elements' outer s, or in no orbital, as between the atoms. At the Fermi level it is so large that the named shells are a poor description. Most metals' empty p shells aren't projected on, so their neighbours' counts and shares take in part of that weight."]}, "run_times": {"this_property": ["Our DFT code, r²SCAN single point with density of states (4 atoms, 9×9×9 k-mesh, 17×17×17 k-mesh for the density of states): 51 s on 4 vCPUs (AMD EPYC)."]}}